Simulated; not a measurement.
{"formula": "Sc3GaTe6", "space_group": "Cmc2_1", "property": "point defect", "of": {"defect": "Ga on Te's site", "site": ["Te", "4a", 0, 0.462, 0.7975]}, "method": {"name": "HSE06 supercell at one k-point, with the atoms held where r²SCAN+rVV10 left them after a search in PBEsol, and corrected for its size", "program": "VASP 6.6.1, with our DFT code for the band gap and the permittivities, and pydefect 0.10.1 for the correction", "known_error": "This sort of defect wasn't checked systematically, but donors' levels deeper than 0.1 eV were 0.3 eV from measured ones on average, and anion vacancies' 0.5 eV."}, "notes": ["Charges from +3 to −3 were calculated, in a supercell of 60 atoms whose images lie 11.5 Å apart. There, at one mean-value k-point, away from Γ, VASP relaxed 20 defect structures with PBEsol, and then, with r²SCAN+rVV10, the best at each charge that the defect held. A relaxation stops, often at its first step in the second functional, once it is predicted to gain under 4 meV more in the first or 8 meV in the second, and that gain is counted. One that runs out of steps may have up to 50 meV left. The size correction (after Kumagai and Oba) uses a static permittivity of 18 to 20 by axis. Of three sites it is on the one that is lowest at a charge of −3, by 0.09 and 0.45 eV in PBEsol. Its other charges were started only there, and on another site its levels may differ. Of the four sites that Te has, only three were calculated.", "The remaining notes are on the crystal's structure and ground state.", "Without spin–orbit coupling, a narrow gap in r²SCAN+rVV10 of a compound of Sb, Te, Hg or Tl can be too wide as well as too narrow."], "caution": "Some of these results are doubtful; see the notes after them.", "values": {"host_band_gap_eV": 1.05, "stable_charges": [3, 1, 0, -1], "further_charges_may_be_stable": true, "transition_levels": [{"charges": "+3/+1", "above_valence_band_eV": 0.23, "below_conduction_band_eV": 0.82}, {"charges": "+1/0", "above_valence_band_eV": 0.91, "below_conduction_band_eV": 0.14}, {"charges": "0/-1", "above_valence_band_eV": 0.95, "below_conduction_band_eV": 0.11}]}, "structure": {"cell": {"a": 11.577, "b": 14.314, "c": 6.951}, "sites": [["Sc", "4a", 0, 0.0924, 0], ["Sc", "8b", 0.1815, 0.4036, 0.11], ["Ga", "4a", 0, 0.2938, 0.6392], ["Te", "4a", 0, 0.2793, 0.267], ["Te", "4a", 0, 0.462, 0.7975], ["Te", "8b", 0.1648, 0.039, 0.3017], ["Te", "8b", 0.1721, 0.225, 0.8374]], "relaxed_in": "r²SCAN+rVV10", "starting_structure": "a calculated one from the Alexandria database"}, "ground_state": {"method": "r²SCAN+rVV10", "program": "our DFT code", "energy_above_hull_meV_per_atom": 108, "magnetic_order": "none"}, "notes_on_the_results": {"notes": ["VASP then ran HSE06 on five of the defect's structures and on the perfect cell, with the atoms held. Those are the states that were stable in r²SCAN or might become so, and the hybrid hasn't tested any other charge. The valence-band top is the perfect cell's highest level, moved by r²SCAN's step from its k-point to the true top, and the gap of 1.1 eV is HSE06's by our DFT code. These values leave out spin–orbit coupling, which narrows the ground state's gap by 0.07 eV.", "As the Fermi level rises through the gap, the defect's charge seems to go from +3 to +1, then 0, then −1. (+3/+1) lies 0.23 eV above the valence-band top and 0.82 eV below the conduction-band bottom. It takes more than one electron at once (negative U), and there the charge +2 lies 0.11 eV higher. (+1/0) lies 0.91 eV above the valence-band top and 0.14 eV below the conduction-band bottom. (0/−1) lies 0.95 eV above the valence-band top and 0.11 eV below the conduction-band bottom.", "Counting from the valence-band top, the study from r²SCAN+rVV10's energies, in the same gap, has (+3/+1) at 0.15 eV; (+1/0) at 0.78 eV; (0/−1) at 0.84 eV.", "At a charge of −1, it has 1 Ga at 2.60 Å, 1 Te at 2.85 Å and 4 Sc at 2.92 to 3.27 Å, where Te had 1 Ga at 2.65 Å and 4 Sc at 3.13 Å, and lies 0.5 Å off the site. At a charge of 0, with one unpaired electron and 68% of the atoms' spin on one Ga and three Sc, it has 1 Ga at 2.53 Å, 1 Te at 2.86 Å and 3 Sc at 2.95 to 3.53 Å, where Te had 1 Ga at 2.65 Å and 4 Sc at 3.13 Å, and lies 0.4 Å off the site, and one Te atom has moved 0.8 Å towards the defect's site. At a charge of +1, it has 1 Ga at 2.48 Å, 2 Sc at 2.84 to 3.33 Å and 1 Te at 2.86 Å, where Te had 1 Ga at 2.65 Å and 4 Sc at 3.13 Å, and lies 0.5 Å off the site, and one Te atom has moved 1.0 Å towards the defect's site. At a charge of +3, it has 1 Ga at 2.61 Å, 3 Te at 2.80 to 3.08 Å and 3 Sc at 3.28 to 3.59 Å, where Te had 1 Ga at 2.65 Å and 4 Sc at 3.13 Å, and lies 0.5 Å off the site.", "That near the valence-band top, and at so high a charge, (+3/+1) may not lie in the gap at all, given the error of the correction for the cell's size.", "No charge more positive than +3 was calculated, though it may reach one, so a level may be missing. Only the nearest neighbours are listed, so longer bonds may be left out.", "The study in r²SCAN has these doubts, which the hybrid hasn't tested. A separate search, for the crystal's doping limits, found this defect lower, with a formation energy at the valence-band top of 1.00 eV at a charge of +3, though perhaps on another site. So a stable charge or a level may be missing or wrong here.", "The charge 0 is stable by only 0.02 eV, which is within this method's error, so it may not be stable at all. The level (0/−1) lies so near the conduction-band bottom that the charge −1 may not be stable."]}, "run_times": {"this_property": ["Our DFT code, r²SCAN single point, 2 runs (20 atoms): 39 s (16 k-points) and 1.7 min (64 k-points) on 4 vCPUs (Intel Xeon).", "Our DFT code, r²SCAN single point with band energies, 2 runs (20 atoms, 48 k-points): 62 s (bands at 20 k-points) and 2.0 min (bands at 67 k-points) on 16 vCPUs (AMD EPYC).", "Our DFT code, r²SCAN single point with band energies, 2 runs (20 atoms): 1.7 min (54 k-points, bands at 4 k-points) and 2.2 min (48 k-points, bands at 7 k-points) on 4 vCPUs (Intel Xeon).", "Our DFT code, HSE06 single point with band energies (20 atoms, 36 k-points, bands at 3 k-points): 5.1 min on 32 vCPUs (Intel Xeon).", "Our DFT code, r²SCAN DFPT Γ-point phonons, permittivity and Born charges with their ground state (20 atoms, 64 k-points, 240-point k-mesh for the field's response in a reduced basis): 1.9 h on 16 vCPUs (AMD EPYC).", "pydefect, finite-size charge corrections, 25 runs: 2 to 3 s each on 4 vCPUs (AMD EPYC), summing to 61 s.", "Its runs, timed or not, include those on the perfect crystal, and the semilocal search for the defect's structures."]}}